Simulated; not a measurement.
{"formula": "MnFeB2", "space_group": "Pmc2_1", "property": "magnetic ground state among collinear orders", "method": {"name": "r²SCAN", "program": "dft", "known_error": "On metals of V to Ni other than oxides and halides in our tests, it told rightly whether a magnet has a net moment or is an antiferromagnet in 82 of 96, made strong magnets' net moments 14% too large on average, and gave moments to 13 of 22 that have no magnetic order. Its competing phases and elements may have used any of our builds. Put on one zero, their energies agreed within 0.13 meV per atom in nine of ten, but about one magnetic run in fifty ended in another state."}, "notes": ["The moments are spins alone, and a site's is that within a sphere whose radius is about 0.4 of its atom's shortest bond.", "A label such as B1 counts that element's sites, in the structure's order.", "The polarisation is averaged over about 0.1 eV.", "Moments that are too large can reverse the polarisation's sign, as they do in iron.", "r²SCAN puts the magnetic metals Cr, Fe and Co too low in energy beside many of their compounds, so one that has been made can seem unstable, most of all where that element is among its competing phases.", "In our tests r²SCAN made most magnetic metals' net moments too large, a few by over half. A weak moment can be several times too large, and even a large one may not be real."], "caution": "Some of these results are doubtful; see the notes after them.", "structure": {"cell": {"a": 2.935, "b": 4.106, "c": 5.519}, "sites": [["Mn", "2a", 0, 0.1286, 0], ["Fe", "2b", 0.5, 0.3703, 0.3512], ["B", "2a", 0, 0.3652, 0.6416], ["B", "2b", 0.5, 0.1376, 0.7106]], "relaxed_in": "r²SCAN", "starting_structure": "a calculated one from the Open Quantum Materials Database"}, "values": {"magnetic_order": "ferromagnetic", "kind_of_order_is_decided_in_this_method": true, "net_moment_μB_per_formula_unit": 4.37, "magnetisation_T": 1.53, "site_moments_μB": {"Mn": 2.45, "Fe": 2.05, "B1": -0.07, "B2": -0.09}, "spin_polarisation_at_fermi_level_percent": 11, "list_of_orders": [{"order": "parallel spins", "energy_meV_per_magnetic_atom": 0}, {"order": "spins opposed in none of the Fe–Mn pairs at 2.63 Å, half at 2.65 Å and none of the Mn–Mn pairs at 2.95 Å", "energy_meV_per_magnetic_atom": 65}, {"order": "spins opposed in none of the Fe–Mn pairs at 2.63 Å, half at 2.65 Å and all of the Mn–Mn pairs at 2.95 Å", "energy_meV_per_magnetic_atom": 100}, {"order": "spins opposed in all of the Fe–Mn pairs at 2.63 Å, none at 2.65 Å and all of the Mn–Mn pairs at 2.95 Å", "energy_meV_per_magnetic_atom": 183}, {"order": "Fe opposed to Mn (spins opposed in all of the Fe–Mn pairs at 2.63 Å, all at 2.65 Å and none of the Mn–Mn pairs at 2.95 Å)", "energy_meV_per_magnetic_atom": 214}]}, "measured": ["Measured on MnFeB2 (alloy, Pnma): saturation moment per atom 0.6816 μB (magnetometry)."], "ground_state": {"method": "r²SCAN", "program": "dft", "energy_above_hull_meV_per_atom": 18}, "notes_on_the_results": {"notes": ["By their coarse meshes of k-points, the list's energies can be several meV off.", "The crystal lies 18 meV per atom above another structure of this formula, one from our own calculations in space group Amm2.", "This is the lowest state found from 24 collinear starts. The list's distances and energies, per Mn or Fe atom, are from rougher runs with fewer k-points, on the structure relaxed from parallel spins. With the two compared states relaxed and with the full k-points, the best other state lies 56 meV per Mn or Fe atom higher. The list leaves out further states, from +173 up."]}}